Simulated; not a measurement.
{"formula": "YB6", "space_group": "Pm-3m", "property": "a first look at the mean thermal expansion and, from orthorhombic up, each axis's", "method": {"name": "quasi-harmonic phonons in a learned potential, starting from the crystal as relaxed in r²SCAN", "program": "the learned potential PET-OMat", "settings": {"potential": "PET-OMat"}, "run_in": "PET-OMat", "by_quantity": ["bulk modulus: PET-OMat, Reuss's bound at 300 K, on a structure that the potential relaxed and DFT didn't", "Grüneisen parameter, linear thermal expansion: PET-OMat, quasi-harmonic to first order, on a structure that the potential relaxed and DFT didn't, at 300 K", "heat capacity: PET-OMat, quasi-harmonic to first order, at constant pressure, on a structure that the potential relaxed and DFT didn't, at 300 K", "mean linear thermal expansion: PET-OMat, quasi-harmonic to first order, on a structure that the potential relaxed and DFT didn't"], "in_general": "The potential, not DFT, relaxes the crystal, whose phonons are calculated with it pulled and pushed. Grüneisen's relation gives the expansion, at the volume of 0 K. A potential's phonons can change erratically with strain. Which axis expands most is often wrong. The potential gives the forces and stresses. Our own scripts relax the crystal and take its compliance and force constants by finite differences, phonopy interpolates those, and the scripts sum over the modes.", "caveats": ["This first-order formula was chosen here over the full quasi-harmonic one because it matched measured expansions better, and this crystal may have been among those compared."]}, "notes": ["Thermal expansion, quasi-harmonic to first order, in the learned potential PET-OMat, which learned PBE. The potential itself relaxed the crystal, to 9.84 Å³ per atom, and every value here is for that structure, which DFT didn't relax. The phonons are on a dense mesh, with the crystal pulled and pushed a little. It leaves out electrons, spins, defects, melting and other changes of phase, and any anharmonicity beyond the modes' shift with strain."], "values": {"mean_linear_thermal_expansion_at_300_K_by_a_learned_potential_in_10⁻⁶/K": 10.3, "mean_linear_thermal_expansion_from_300_to_1000_K_by_a_learned_potential_in_10⁻⁶/K": 12.5, "mean_Grüneisen_parameter_at_300_K_by_a_learned_potential": 2.11, "thermal_pressure_coefficient_at_300_K_by_a_learned_potential_in_MPa/K": 4.95, "Reuss_bulk_modulus_at_300_K_by_a_learned_potential_in_GPa": "156.8 (and 166.5 at 0 K without vibrations)", "heat_capacity_at_constant_pressure_at_300_K_by_a_learned_potential_in_J/(K·mol_of_atoms)": 14.3, "thermal_expansion_along_a_at_300_K_by_a_learned_potential_in_10⁻⁶/K": 10.3, "thermal_expansion_along_b_at_300_K_by_a_learned_potential_in_10⁻⁶/K": 10.3, "thermal_expansion_along_c_at_300_K_by_a_learned_potential_in_10⁻⁶/K": 10.3}, "structure": {"cell": {"a": 4.089}, "sites": [["Y", "1a", 0, 0, 0], ["B", "6f", 0.1989, 0.5, 0.5]], "relaxed_in": "r²SCAN", "starting_structure": "a calculated one from the Materials Project"}, "notes_on_the_results": {"notes": ["At 300 K the mean linear coefficient is 10.3 × 10⁻⁶/K. The mean coefficient is 7.7 at 100 K, 9.0 at 200 K, 11.3 at 400 K, 12.0 at 500 K, 12.9 at 700 K, 13.5 at 1000 K and 13.8 at 1300 K, and averages 12.5 from 300 to 1000 K. The modes and the stiffness are kept as at 0 K, so a real crystal's coefficient usually rises further when hot.", "At 300 K the coefficient is the mean Grüneisen parameter, 2.11, times the heat capacity, 2.34 J/(K cm³), over three times the bulk modulus, 160.4 GPa by Reuss's bound, all at the volume that zero-point motion gives at 0 K. The first two multiply to the thermal pressure coefficient, by which the pressure rises at fixed volume: 4.95 MPa/K.", "The lowest third of the modes, at 191 cm⁻¹ on average and with 57% of their kinetic energy on B, have a Grüneisen parameter of 3.18, and add 8.3 × 10⁻⁶/K to the mean coefficient. For the middle third (576 cm⁻¹, 100% on B) those are 0.80 and 1.3, and for the highest (985 cm⁻¹, 100% on B) 1.06 and 0.7.", "Zero-point motion changes the static crystal's volume by +1.17%, and warming to 300 K by a further +0.70%. That takes the bulk modulus from the static crystal's 166.5 GPa to 156.8. The heat capacity at 300 K is 14.0 J/(K·mol of atoms) at constant volume, and 14.3 at constant pressure."]}, "run_times": {"this_calculation": ["The learned potential PET-OMat, relaxation (7 atoms): 5 s on 4 vCPUs (AMD EPYC).", "The learned potential PET-OMat, relaxation, and quasi-harmonic phonons in supercells (7-atom unit cell): 34 s on 4 vCPUs (AMD EPYC).", "Together these used 2.6 vCPU-minutes."]}}